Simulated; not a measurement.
{"formula": "KS6Br", "space_group": "P-1", "property": "one free layer's structure and bands, and the energy to peel it off the crystal", "method": {"name": "r²SCAN+rVV10, with HSE06 for the gap that is marked so", "program": "dft", "known_error": "In our tests its exfoliation energies lay within the wide scatter of measurements for three crystals and 35% under the one measurement for a fourth, the gaps of 11 monolayers were on average a fifth narrower than tunnelling spectra give on a substrate (which itself narrows them), and the ionisation energies of three dichalcogenides were within 0.15 eV of the usual values on a substrate, so that with the narrow gaps their affinities came out 0.4 to 0.6 eV too large, while wide-gap BN's ionisation energy was 1.5 eV too small. Those tests were all without HSE06."}, "notes": ["Here k is in the reciprocal vectors of the layer's cell.", "The layer's values leave out spin–orbit coupling.", "The shortest contact between the crystal's layers is S–S.", "The layer was relaxed with about 14 Å of vacuum between its images, keeping its symmetry, and wasn't tested for distortions or unstable vibrations. Its cell is converged to about 0.3% by its stress, with any steps made between relaxations in fixed cells.", "The space group and the ground state are the bulk crystal's, as are the sizes of the errors in the later notes, though their warnings about the method hold for the layer too.", "The remaining notes are on the crystal's structure and ground state.", "The gap in r²SCAN+rVV10 is typically 20 to 30% too narrow, by our tests."], "caution": "Some of these results are doubtful; see the notes after them.", "structure": {"free_layer": {"layer_group_in_its_standard_setting": "p-1", "cell": {"a": 4.405, "b": 4.51, "gamma": 91.04}, "columns": ["element", "x", "y", "height_Å"], "atoms": [["K", 0.0, 0.0, 0.0], ["S", 0.2494, 0.3748, -4.347], ["S", 0.5787, 0.1071, -3.579], ["S", 0.9189, 0.3901, -2.864], ["S", 0.0811, 0.6099, 2.864], ["S", 0.4213, 0.8929, 3.579], ["S", 0.7506, 0.6252, 4.347], ["Br", 0.5, 0.5, 0.0]], "relaxed_in": "r²SCAN+rVV10"}, "bulk_crystal": {"cell": {"a": 4.404, "b": 4.49, "c": 11.88, "alpha": 96, "beta": 102.27, "gamma": 91.1}, "sites": [["K", "1a", 0, 0, 0], ["S", "2i", -0.0291, 0.7357, 0.3765], ["S", "2i", 0.2263, 0.6806, 0.2476], ["S", "2i", 0.3979, 1.0164, 0.6909], ["Br", "1e", 0.5, 0.5, 0]], "relaxed_in": "r²SCAN+rVV10", "starting_structure": "a calculated one from the Alexandria database"}}, "values": {"exfoliation_energy_meV_per_Å2": 10.7, "exfoliation_energy_meV_per_atom": 26, "exfoliation_energy_from_a_better_stacking_meV_per_Å2": 13.9, "layer_band_gap_eV": 2.54, "layer_gap_is_direct": false, "layer_least_direct_gap_eV": 2.74, "layer_valence_top_at": "a point near k = (0.3, 0.43)", "layer_conduction_bottom_at": "k = (0.5, 0)", "layer_band_gap_hse06_eV": 3.39, "layer_ionisation_energy_eV": 6.05, "layer_electron_affinity_eV": 3.51, "layer_magnetic_order": "none", "layer_thickness_between_outermost_nuclei_Å": 8.69, "layer_strain_when_freed_percent": {"least": 0.0, "greatest": 0.5}, "layer_spacing_in_the_crystal_Å": 11.54, "shortest_contact_between_layers_Å": 3.54}, "ground_state": {"method": "r²SCAN+rVV10", "program": "dft", "energy_above_hull_meV_per_atom": 64, "magnetic_order": "none"}, "notes_on_the_results": {"notes": ["By an estimate from runs of rigid layers, the crystal would gain 3.3 meV/Å² by sliding its layers to another stacking.", "Where the edges lie is less sure than the gap, since other valleys may come close.", "In HSE06, by the DFT code, at the same positions and without spin–orbit coupling, the layer's gap is 3.39 eV, indirect by 0.17 eV. The crystal's gap in HSE06 is 3.21 eV.", "The remaining notes are on the crystal's structure and ground state.", "The crystal's relaxation moved far from the starting structure.", "Started from a learned potential's guess instead, DFT relaxes the crystal into another form, with space group P-1 and 27.05 Å³ per atom, which is 13 meV per atom lower, and which the energy above the hull doesn't count."]}, "run_times": {"this_property": ["r²SCAN+rVV10 single point, 10 runs (8 atoms): from 9 s (25 k-points, cell with vacuum) to 17 s (75 k-points) on 4 vCPUs (Intel Xeon), summing to 2.1 min.", "r²SCAN+rVV10 relaxation in a fixed cell, 5 runs (8 atoms, 25 k-points, cell with vacuum): from 6 s (5 steps) to 13 s (6 steps) on 16 vCPUs (Intel Xeon), summing to 44 s.", "r²SCAN+rVV10 single point with band energies, 2 runs (8 atoms, 25 k-points, cell with vacuum): 7 s (bands at 44 k-points) and 19 s (bands at 87 k-points) on 16 vCPUs (Intel Xeon).", "HSE06 single point with band energies (8 atoms, 25 k-points, bands at 5 k-points, cell with vacuum): 13 s on 32 vCPUs (Intel Xeon).", "HSE06 single point with band energies (8 atoms, 50 k-points, bands at 4 k-points): 16 s on 16 vCPUs (Intel Xeon).", "Together these used 38 vCPU-minutes."]}}